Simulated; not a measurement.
{"material": "MoSSe (Se–Mo–S from the bottom) on MoSSe (S–Mo–Se from the bottom), parallel, in a vertical field", "series": ["MoSSe (Se–Mo–S from the bottom) on MoSSe (S–Mo–Se from the bottom), parallel: the vertical field changes"], "method": "Plane-wave PAW DFT in VASP, for free-standing layers, in r²SCAN+rVV10, rev-vdW-DF2 and LDA at 380 eV and 12×12 k-points. Each method's structures were relaxed with no field or carriers, and their atoms are held, so only the electrons respond. A uniform field is applied across the layers, with a dipole correction. The stated field is the one in the vacuum, which is D/ε₀, and is positive upward. HSE06 gives single points on the r²SCAN+rVV10 structures, at 350 eV and 9×9 k-points. Levels are generalised Kohn–Sham ones, on the mesh and the lines of symmetry, or for HSE06 on its mesh and at the main method's edges and valleys. There is no spin or spin–orbit coupling. Each layer's type of structure is assumed, and it may never have been made in that form. The FFT grids are set by hand, so that compared runs share them, and VASP warns wherever one is under its accurate size.", "definitions": "A stacking's letters are its planes' sites from the bottom, with capitals for the anions and a space between layers. Two layers are parallel if the sites run the same way from the first plane of each to its second. In the eclipsed stacking the facing anions lie over each other, and the hollow ones are a third and two thirds of the cell's long diagonal from it. The bridge lies midway between the hollows. The second hollow is the first's mirror image, and so has these gaps and energies, and the opposite steps, at the opposite fields. The potential's step is the electrostatic potential in the vacuum above less that below, and so is positive where the dipole points up. Here the applied field's own drop is taken out, so the step has the layers' own dipole and the induced one. The screened thickness is the step's slope against the field, which for a uniform slab is its thickness times 1 − 1/ε. A gap is null where it wasn't calculated, or where the vacuum's own levels come near the conduction edge. Each list runs over the stated points.", "known_errors": ["The response to a field wasn't checked against measurements. With no field, r²SCAN+rVV10's steps are 10% off measured ones in bilayers and 20% in thicker stacks, for BN and dichalcogenides. It puts MoS₂'s above those of WS₂, MoSe₂ and WSe₂, where the one study of all four puts it lowest.", "With the atoms held, the lattice's own response is missing.", "Band edges and gaps weren't checked against measurements. These methods' gaps, HSE06's included, are usually under a free layer's quasiparticle gap."], "fields_V_per_nm": [-2, -1, -0.4, 0, 0.4, 1, 2], "first hollow (AbA BcB)": {"potential's_step_mV": {"r²SCAN+rVV10": [-2169.3, -1102.5, -462.8, -36.1, 390.5, 1030.1, 2096.7], "LDA": [-2211.6, -1131.1, -482.9, -50.6, 381.6, 1029.7, 2110.2], "HSE06": [-2150.6, null, null, -34.8, null, null, 2080.8]}, "screened_thickness_A": {"r²SCAN+rVV10": 10.66, "LDA": 10.8, "HSE06": 10.58}, "gap_eV": {"r²SCAN+rVV10": [1.359, 1.432, 1.455, 1.452, 1.433, 1.391, 1.31], "LDA": [1.272, 1.28, 1.28, 1.276, 1.271, 1.26, 1.234], "HSE06": [1.759, null, null, 1.867, null, null, 1.713]}}, "energies_meV_per_cell": {"the bridge over the first hollow (AbA BcB)": {"r²SCAN+rVV10": [13.57, 13.4, 13.29, 13.22, 13.15, 13.04, 12.85], "LDA": [17.96, 17.73, 17.59, 17.49, 17.39, 17.24, 16.97]}}, "r²SCAN+rVV10_structure_of_the_first_hollow": {"cell_A": [[2.802, -1.6178, 0.0], [2.802, 1.6178, 0.0], [0.0, 0.0, 24.0]], "fractional_positions": {"S": "0.0000 0.0000 0.2968; 0.3333 0.3333 0.7032", "Mo": "0.3333 0.3333 0.3604; 0.6667 0.6667 0.6396", "Se": "0.0000 0.0000 0.4310; 0.3333 0.3333 0.5690"}}, "run_times": ["r²SCAN+rVV10 relaxation in VASP, 3 runs (3 to 6 atoms): 90 to 373 s each on 8 vCPUs (AMD EPYC, Intel Xeon).", "r²SCAN+rVV10 relaxation in VASP (6 atoms): 320 s on 16 vCPUs (AMD EPYC).", "r²SCAN+rVV10 single point and bands in a field in VASP, 6 runs (6 atoms): 95 to 172 s each on 16 vCPUs (AMD EPYC, Intel Xeon).", "r²SCAN+rVV10 single point and bands in VASP (6 atoms): 114 s on 16 vCPUs (Intel Xeon).", "r²SCAN+rVV10 single point and bands in a field in VASP, 6 runs (6 atoms): 99 to 163 s each on 32 vCPUs (AMD EPYC, Intel Xeon).", "r²SCAN+rVV10 single point and bands in VASP (6 atoms): 91 s on 32 vCPUs (AMD EPYC).", "rev-vdW-DF2 relaxation in VASP, 3 runs (3 to 6 atoms): 94 to 145 s each on 8 vCPUs (AMD EPYC).", "rev-vdW-DF2 single point and bands in a field in VASP, 6 runs (6 atoms): 88 to 155 s each on 8 vCPUs (AMD EPYC, Intel Xeon).", "rev-vdW-DF2 single point and bands in VASP (6 atoms): 126 s on 8 vCPUs (AMD EPYC).", "rev-vdW-DF2 single point and bands in a field in VASP, 6 runs (6 atoms): 62 to 104 s each on 16 vCPUs (AMD EPYC).", "rev-vdW-DF2 single point and bands in VASP (6 atoms): 80 s on 16 vCPUs (AMD EPYC).", "LDA relaxation in VASP, 3 runs (3 to 6 atoms): 43 to 267 s each on 8 vCPUs (AMD EPYC, Intel Xeon).", "LDA single point and bands in a field in VASP, 6 runs (6 atoms): 60 to 194 s each on 8 vCPUs (AMD EPYC, Intel Xeon).", "LDA single point and bands in VASP (6 atoms): 130 s on 8 vCPUs (AMD EPYC).", "LDA single point and bands in a field in VASP, 6 runs (6 atoms): 70 to 154 s each on 16 vCPUs (AMD EPYC).", "LDA single point and bands in VASP (6 atoms): 83 s on 16 vCPUs (AMD EPYC).", "HSE06-D3(BJ) single point in VASP, 3 runs (6 atoms): 276 to 740 s each on 32 vCPUs (AMD EPYC)."]}